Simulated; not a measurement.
{"formula": "Cs3La3CeS8", "space_group": "R-3m", "property": "band gap", "method": {"name": "HSE06, without phonons or spin–orbit coupling, but for the values that name the coupling", "program": "dft", "known_error": "In our three tests on gaps that end in an empty f level, HSE06 without spin–orbit coupling lay 0 to 1.1 eV above the measured optical gap."}, "notes": ["Coordinates of k are in the reciprocal axes of the conventional cell.", "The remaining notes are on the crystal's structure and ground state.", "r²SCAN leaves the 4f electron of trivalent Ce at the Fermi level, which can make an insulator a metal. A partly filled 4f shell has several states in r²SCAN, and a calculation can end in one that is up to 0.1 eV per atom above the lowest."], "caution": "The crystal's structure or ground state is in some doubt; see the notes after the results.", "structure": {"cell": {"a": 8.499, "c": 24.327}, "sites": [["Cs", "9d", 0.5, 0, 0.5], ["La", "9e", 0.5, 0, 0], ["Ce", "3a", 0, 0, 0], ["S", "6c", 0, 0, 0.2708], ["S", "18h", 0.1584, 0.8416, 0.0599]], "relaxed_in": "r²SCAN+rVV10", "starting_structure": "a calculated one from the Alexandria database"}, "values": {"band_gap_eV": 2.54, "gap_type": "indirect", "valence_top_at": "zone-boundary point k = (0, 0.5, 1)", "conduction_bottom_at": "zone-boundary point k = (0, 0, 1.5)", "least_direct_gap_eV": 2.59, "least_direct_gap_at": "zone-boundary point k = (0, 0.5, 1)", "band_gap_with_spin_orbit_eV": 2.45}, "ground_state": {"method": "r²SCAN+rVV10", "program": "dft", "energy_above_hull_meV_per_atom": 29, "band_gap_eV": 1.5, "magnetic_order": "none"}, "notes_on_the_results": {"notes": ["The gap with spin–orbit coupling is HSE06's, less the 0.09 eV that the coupling takes from the gap in r²SCAN on this structure.", "The remaining notes are on the crystal's structure and ground state.", "Its Ce comes out tetravalent, with no moment, which is doubtful in a compound without N, O, F or Cl: in our tests Ce was trivalent in all 30 such compounds that had a gap and a measured structure, though most of their formulas ask for that. So the real crystal, if it exists, may have moments on Ce, and then a narrower gap or none, whatever the method's usual error."]}, "run_times": {"this_property": ["HSE06 single point with band energies (15 atoms, 50 k-points, bands at 2 k-points): 2.7 min on 32 vCPUs (AMD EPYC).", "r²SCAN single point, 2 runs (15 atoms): 11 s (25 k-points) and 18 s (108 k-points) on 4 vCPUs.", "r²SCAN single point with band energies (15 atoms, 25 k-points, bands at 29 k-points): 13 s on 16 vCPUs (AMD EPYC).", "r²SCAN single point with band energies (15 atoms, 25 k-points, bands at 9 k-points): 13 s on 4 vCPUs (AMD EPYC).", "r²SCAN+SOC single point with band energies (15 atoms, 25 k-points, with a search for the band edges over many further k-points): 18 s on 16 vCPUs (AMD EPYC).", "Together these used 97 vCPU-minutes.", "Of these, the runs added for a study of the band edges with spin–orbit coupling (methods run: r²SCAN, r²SCAN+SOC) used 11 vCPU-minutes.", "A calculation may also rest on runs that weren't added for it."]}}